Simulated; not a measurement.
{"formula": "Sn(SeO3)2", "space_group": "P2_1/c", "property": "point defect", "of": {"defect": "interstitial O"}, "method": {"name": "DD-RSH-CAM supercell at one k-point, with the atoms held where r²SCAN left them after a search in PBEsol, and corrected for its size", "program": "VASP 6.6.1, with our DFT code for the band gap and the permittivities, and pydefect 0.10.1 for the correction", "known_error": "This sort of defect wasn't checked systematically, but donors' levels deeper than 0.1 eV were 0.4 eV from measured ones on average, and anion vacancies' 0.2 eV."}, "notes": ["Charges from +2 to −2 were calculated, in a supercell of 54 atoms whose images lie 9.6 Å apart. There, at one mean-value k-point, away from Γ, VASP relaxed 16 defect structures with PBEsol, and then, with r²SCAN, the best at each charge that the defect held. A relaxation stops, often at its first step in the second functional, once it is predicted to gain under 4 meV more in the first or 8 meV in the second, and that gain is counted. One that runs out of steps may have up to 50 meV left. The size correction (after Kumagai and Oba) uses a static permittivity of 5.3 to 12.5 by axis.", "Only its likeliest places were calculated, so a lower one may have been missed. Only the nearest neighbours are listed, so longer bonds may be left out.", "The remaining notes are on the crystal's structure and ground state.", "The gap in r²SCAN is typically 20 to 30% too narrow, by our tests."], "caution": "Some of these results are doubtful; see the notes after them.", "values": {"host_band_gap_eV": 6.74, "stable_charges": [2, 0, -2], "transition_levels": [{"charges": "+2/0", "above_valence_band_eV": 1.15, "below_conduction_band_eV": 5.6}, {"charges": "0/-2", "above_valence_band_eV": 5.05, "below_conduction_band_eV": 1.7}]}, "structure": {"cell": {"a": 4.811, "b": 8.594, "c": 7.036, "beta": 111.43}, "sites": [["Sn", "2a", 0, 0, 0], ["Se", "4e", 0.3616, 0.1509, 0.6883], ["O", "4e", 0.0827, 0.0646, 0.7433], ["O", "4e", 0.2782, 0.1567, 0.1984], ["O", "4e", 0.3493, 0.6538, 0.5794]], "relaxed_in": "r²SCAN", "starting_structure": "a calculated one from the Materials Project"}, "ground_state": {"method": "r²SCAN", "program": "our DFT code", "energy_above_hull_meV_per_atom": 0, "magnetic_order": "none"}, "notes_on_the_results": {"notes": ["VASP then ran DD-RSH-CAM on six of the defect's structures and on the perfect cell, with the atoms held. Those are the states that were stable in r²SCAN or might become so, and the hybrid hasn't tested any other charge. The valence-band top is the perfect cell's highest level, moved by r²SCAN's step from its k-point to the true top, and the gap of 6.7 eV is DD-RSH-CAM's by our DFT code. These values leave out spin–orbit coupling, which hardly changes the ground state's gap. DD-RSH-CAM's share of exact exchange falls from 100% at short range to 30% at long range, which is the inverse of the crystal's electronic permittivity, and is half way between at 0.4 Å.", "As the Fermi level rises through the gap, the defect's charge goes from +2 to 0, then −2. (+2/0) lies 1.15 eV above the valence-band top and 5.60 eV below the conduction-band bottom. It takes more than one electron at once (negative U), and there the charge +1 lies 0.44 eV higher. (0/−2) lies 5.05 eV above the valence-band top and 1.70 eV below the conduction-band bottom. It takes more than one electron at once (negative U), and there the charge −1 lies 0.75 eV higher.", "Counting from the valence-band top, the study from r²SCAN's energies, in HSE06's gap of 5.0 eV, has (+2/0) at 0.27 eV; (0/−2) at 3.41 eV. That puts (+2/0) 4.68 eV and (0/−2) 1.54 eV below HSE06's conduction-band bottom.", "At a charge of −2, it has 1 Se at 1.80 Å and 1 Sn at 2.05 Å. At a charge of 0, it has 1 Se at 1.59 Å. At a charge of +2, it has 1 O at 1.42 Å, and 2 O atoms have moved 0.8 to 0.9 Å off their sites.", "At a charge of +2, DD-RSH-CAM leaves a force of 2.3 eV/Å, net of any in the perfect cell, on an atom, so that state might gain up to some tenths of an eV by relaxing.", "In the study in r²SCAN, the last hole at a charge of +2 is bound hardly more deeply, if at all, than one that traps itself in the perfect crystal, which gains 0.57 eV with its self-interaction avoided. So it may belong or pass to the host, and that charge may not be stable. In our tests on nine oxides of Zn, Cd or main-group metals, DD-RSH-CAM's gap was always wider than the measured one, by 0.7 eV on average. So this gap may be too wide, and levels may lie nearer one edge or both than is given.", "Another form of this crystal is 3 meV per atom lower, so this one may be unstable to a distortion that this supercell can't hold."]}, "run_times": {"this_property": ["Our DFT code, r²SCAN DFPT permittivity and Born charges with their ground state (18 atoms, 40 k-points, further k-points of its own for the field's response): 23 s on 16 vCPUs (Intel Xeon).", "Our DFT code, RPA@r²SCAN dielectric matrix at one q-point with its ground state (18 atoms, 3 k-points, 1,130 empty bands, 150 eV screening cutoff): 25 s on 16 vCPUs (AMD EPYC).", "Our DFT code, DD-RSH-CAM single point (18 atoms, 24 k-points): 46 s on 16 vCPUs (AMD EPYC).", "Our DFT code, DD-RSH-CAM's screened stand-in single point with band energies (18 atoms, 24 k-points, bands at 2 k-points): 66 s on 16 vCPUs (AMD EPYC).", "Our DFT code, r²SCAN single point (18 atoms, 40 k-points): 13 s on 4 vCPUs (AMD EPYC).", "Our DFT code, HSE06 single point with band energies (18 atoms, 24 k-points, bands at 2 k-points): 61 s on 16 vCPUs (AMD EPYC).", "Our DFT code, r²SCAN single point with band energies (18 atoms, 72 k-points, bands at 4 k-points): 25 s on 4 vCPUs (AMD EPYC).", "Our DFT code, r²SCAN DFPT Γ-point phonons, permittivity and Born charges with their ground state (18 atoms, 40 k-points, further k-points of its own for the field's response): 45 s on 16 vCPUs (AMD EPYC).", "pydefect, finite-size charge corrections, 27 runs: 2 to 3 s each on 4 vCPUs, summing to 60 s.", "Its runs, timed or not, include those on the perfect crystal, and the semilocal search for the defect's structures."]}}